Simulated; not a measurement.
{"formula": "BaCa2GeBr8", "space_group": "P2/m", "property": "spin–orbit splittings at the band edges", "method": {"name": "r²SCAN with spin–orbit coupling", "program": "dft", "known_error": "In our tests on 11 semiconductors with no atom heavier than tellurium, r²SCAN's split-off energies were typically 5% under the measured ones (in Carrier and Wei, arXiv:cond-mat/0403409), while its gaps are usually too narrow, and its spin splittings have had only one test against measurement (Sakano et al., arXiv:1205.3005)."}, "notes": ["The bands, and so the gap, were made self-consistent with spin–orbit coupling, with no atom moved.", "The crystal has an inversion, which with time reversal keeps every level twofold, so no band's spins are split.", "Coordinates of k are in the reciprocal axes of the conventional cell.", "The remaining notes are on the crystal's structure and ground state.", "The gap of a halide in r²SCAN+rVV10 is typically 25 to 35% too narrow, by our tests."], "values": {"r²SCAN_gap_without_the_coupling_eV": 3.42, "r²SCAN_gap_with_the_coupling_eV": 3.38, "valence_top_at": "zone-boundary point k = (0.5, 0.5, 0)", "conduction_bottom_at": "zone-boundary point k = (0.5, 0.5, 0)", "valence_spin_splitting_meV": 0, "valence_spin_splitting_coefficient_α_eV_Å": 0, "conduction_spin_splitting_meV": 0, "conduction_spin_splitting_coefficient_α_eV_Å": 0}, "structure": {"cell": {"a": 6.633, "b": 8.833, "c": 6.915, "beta": 90.48}, "sites": [["Ba", "1a", 0, 0, 0], ["Ca", "2l", 0.5, 0.261, 0.5], ["Ge", "1b", 0, 0.5, 0], ["Br", "2m", 0.2649, 0, 0.6229], ["Br", "2n", 0.248, 0.5, 0.6604], ["Br", "4o", 0.2549, 0.2787, 0.1541]], "relaxed_in": "r²SCAN+rVV10", "starting_structure": "a calculated one from the Alexandria database"}, "ground_state": {"method": "r²SCAN+rVV10", "program": "dft", "energy_above_hull_meV_per_atom": 66, "magnetic_order": "none"}, "notes_on_the_results": {"notes": ["Without the coupling, neither edge is a threefold level that lies clear of the other bands, so no split-off energy is given."]}, "run_times": {"this_property": ["r²SCAN single point, 2 runs (12 atoms): 12 s (24 k-points) and 27 s (96 k-points) on 4 vCPUs (Intel Xeon).", "r²SCAN single point with band energies (12 atoms, 24 k-points, bands at 69 k-points): 12 s on 16 vCPUs (Intel Xeon).", "r²SCAN single point with band energies (12 atoms, 24 k-points, bands at 15 k-points): 19 s on 4 vCPUs (Intel Xeon).", "r²SCAN+SOC single point with band energies (12 atoms, 24 k-points, with a search for the band edges over many further k-points): 21 s on 16 vCPUs (Intel Xeon).", "Together these used 13 vCPU-minutes."]}}